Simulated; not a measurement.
{"property": "capture of carriers at a defect's level", "host": "β-Si₃N₄", "formula": "Si3N4", "space_group": "P6_3/m", "defect": "As on a site of Si", "symbol": "As_Si", "level": "(-2/-3)", "series": ["Capture at the levels of As_Si in β-Si₃N₄", "Capture at the (-2/-3) level of As_Si in β-Si₃N₄, alone and with a neighbouring defect", "Capture at the (-2/-3) level of defects on a site of Si in β-Si₃N₄", "Capture at the (-2/-3) level of As on a cation's site, in several hosts"], "method": "Every value is calculated by DFT, and not measured, in our plane-wave PAW DFT code. Each is under its method's name: the screened hybrid HSE06; DD-r²SCAN, which is r²SCAN with a share of 1/ε∞ = 0.248 of unscreened exact exchange; the middle-range hybrid HISS; or plain r²SCAN, whose gap is too narrow. The cell has 168 sites, on r²SCAN's lattice, with one mean-value k-point and smooth cutoffs centred on 480 eV (HSE06 and HISS) and 510 eV (DD-r²SCAN and r²SCAN). Each charge's start came from a search of many sites, shapes and spins in r²SCAN and HSE06. HSE06 relaxed those starts. To find two states that a downhill path joins, one charge's structure is then given the other charge and relaxed. Each method relaxed both states at those spins, and followed each along the line through the minima, with closed shells kept unpolarised. Lower electronic states were searched for at both minima's structures, and not at the other points. The points take a looser SCF tolerance than the default, which moved a test's energy by under 0.2 meV. Where the carrier leaves its orbital on the defect, the difference of the two curves is extended as a straight line. Levels have Kumagai and Oba's correction (Phys. Rev. B 89, 195205), and count from that method's own band edges. The ions beyond the cell are added, as a second vibration that a point charge displaces, to the relaxation energies, Huang–Rhys factors, light, barriers and cross-sections. Cross-sections follow Alkauskas, Yan and Van de Walle (Phys. Rev. B 90, 075202), on each method's anharmonic curves. All take HSE06's electron–phonon coupling with the bands within 26 meV of the edge, uncorrected for the cell's charge, and a point charge's Sommerfeld factor at HSE06's harmonic mean mass. That analysis is by our own code. There is no spin–orbit coupling, dispersion term, vibrational entropy or narrowing of the gap by vibrations.", "lab_check": {"result": "This kind missed most of the marks that were set before it was compared with measurements. Only its levels passed. The figures are HSE06's, mostly for Si, Ge and GaN, and no gate oxide or silicon nitride was checked.", "levels": "Passed in HSE06 and DD-r²SCAN, and missed in the other two. 55 of 57 were found, and missed by 0.13 eV on average (10% of the gap), and by up to 0.67. DD-r²SCAN's missed by 0.13, HISS's by 0.18 and r²SCAN's by 0.28. Differences within a host missed by 0.14 eV, which is 90% of their mean size, though those over 0.2 eV had the right sign in 93% of pairs. The only three in oxides (Ga₂O₃ and ZnO) were all about 0.4 eV too shallow (34 to 71% of their depth). HSE06's gaps of GaN and AlN are 8% too narrow, and the other hybrids' 5 to 16% too wide. Oxides' gaps may be further off.", "relaxation_energies": "Missed. 20 were too large by 0.17 eV on average (53% of the measured mean), as an offset and not a factor, and the other hybrids' were larger still. In GaN about 0.07 eV of that comes from how the measured ones are defined. Changes within a host were good to 28%, and those over 0.1 eV had the right sign in 96% of pairs. Ten phonon energies were 37% too low, largely as they leave out the ions beyond the cell.", "light": "Missed. All 16 energies were too low, by 0.45 eV on average (17%; DD-r²SCAN's missed by 12% and HISS's by 11%) and by up to 1.3 in ZnO, though changes over 0.2 eV within a host all had the right sign. Ten widths in GaN were within 11% on average, but their order was unreliable.", "cross_sections": "Missed badly. 30 of 44 got a value. The 16 that release under three times their relaxation energy were off by a median factor of 10, and by up to 10⁵. The other 14 were off by a median factor of about 6,000, and by up to 10¹⁰ or more, nearly all too low, as were all 7 at attractive centres.", "barriers": "Missed. The cross-sections' own had a value for only 11, which missed by 0.02 eV on average, or as much as their size. Of the 16 classical barriers on the curves, 8 were under 0.1 eV, and the rest were 0.12 to 2.3 eV. So a high barrier or a small cross-section here doesn't show that the real capture is slow."}, "known_error": "A random sample, of 69 levels of 25 defects, was repeated in HSE06 in a cell about twice as large, at one k-point. In gaps over 2 eV the levels moved by 0.3% of the gap on average, the relaxation energies by 1.5% of their mean and the barriers by 5% of theirs. In narrower gaps those were 1.3%, 7% and 27%, the last mostly in a few cases. Cross-sections typically moved under twofold, but at worst by over 10⁵ (in Ge). By the later, fuller set of those repeats, about one in nine distances between the minima, and one in seven Huang–Rhys factors, moved by 10% or more. Searching 26 crossings in all coordinates changed their barriers by about 20% of their mean, and lowered 5 by over 0.1 eV. In a small cell, VASP's HSE06 repeated 172 sums of the two relaxation energies to 0.3% of their mean in the wider gaps, and to 0.5% in the narrower. In one more it ended in another electronic state, and was 55% higher. A barrier that rests on an extended curve is rough. Searching 47 defects again, with three times the random moves, found a state that was over 0.1 eV lower at 5 of their 154 stable charges (3%), all in oxides.", "definitions": "Q is the mass-weighted distance along the straight line from the higher charge's minimum (x = 0) to the lower's (x = 1). A charge's relaxation energy is its energy at the other's structure above its own minimum. Its phonon energy is from the cell's curvature along Q about that minimum, and its Huang–Rhys factor counts the phonons in its relaxation. A barrier on the curves is the least classical energy at which the two states meet, with the carrier at its band's edge. Tunnelling or a crossing off the line can make a real activation energy far lower, and a repulsive centre's field adds to it. Marcus's is (released − λ)²/4λ, for the mean relaxation energy λ, where the two are within twofold. A capture is inverted if it releases more than the final charge's relaxation energy. Light's energies are vertical ones, between the level and that band's edge. They're given where they lie in the gap and both charges keep the carrier on the defect, and don't show that it glows. A width is at half height, for a Gaussian. It takes one vibration along the line for all those in the cell, and so is narrower than they would give wherever soft and stiff ones both take part. A cross-section is for direct capture by many phonons alone, into one final structure, and is the coefficient over √(3kT/m), with the density-of-states mass. It leaves out capture through excited or hydrogen-like states, other vibrations, Auger capture and light, so a real one can be far larger. The carrier is taken to be in its band, though many oxides trap holes by themselves. A host's atom between the sites, with an empty site beside it, has sometimes just swung aside by about 1 Å, with its bonds whole. A small v is a vacancy.", "notes_with_values_in_HSE06_unless_they_name_another_method": ["Some of these results are doubtful; see the notes after them."], "band_gap_eV": {"HSE06": 5.77, "DD-r²SCAN": 6.95, "HISS": 6.62, "r²SCAN": 4.99}, "level_above_valence_band_eV": {"HSE06": 4.8, "DD-r²SCAN": 5.42, "HISS": 5.39, "r²SCAN": 4.18}, "distance_between_the_minima_u½Å": {"HSE06": 2.71, "DD-r²SCAN": 2.72, "HISS": 2.72, "r²SCAN": 2.69}, "longest_move_of_an_atom_Å": {"HSE06": 0.26, "DD-r²SCAN": 0.26, "HISS": 0.27, "r²SCAN": 0.26}, "part_of_each_relaxation_energy_from_ions_beyond_the_cell_eV": 0.21, "states": [{"charge": -2, "net_spin_μB": 1, "structure_in_HSE06": "One As lies between the sites, with 2 N at 1.88 to 1.91 Å. A 4-fold site of Si is empty, 1.75 Å from the As.", "relaxation_energy_eV": {"HSE06": 1.19, "DD-r²SCAN": 1.23, "HISS": 1.26, "r²SCAN": 1.16}, "phonon_energy_meV": {"HSE06": 35, "DD-r²SCAN": 35, "HISS": 36, "r²SCAN": 34}, "Huang_Rhys_factor": {"HSE06": 30.0, "DD-r²SCAN": 31.0, "HISS": 31.0, "r²SCAN": 29.0}}, {"charge": -3, "net_spin_μB": 0, "structure_in_HSE06": "One As lies between the sites, with 2 N at 1.92 to 1.94 Å and 1 Si at 2.40 Å. A 4-fold site of Si is empty, 1.91 Å from the As.", "relaxation_energy_eV": {"HSE06": 1.13, "DD-r²SCAN": 1.17, "HISS": 1.17, "r²SCAN": 1.11}, "phonon_energy_meV": {"HSE06": 34, "DD-r²SCAN": 35, "HISS": 35, "r²SCAN": 34}, "Huang_Rhys_factor": {"HSE06": 29.0, "DD-r²SCAN": 29.0, "HISS": 29.0, "r²SCAN": 28.0}}], "electron_capture": {"reaction": "As_Si(-2) + e⁻ → As_Si(-3)", "centre": "repulsive", "energy_released_eV": {"HSE06": 0.97, "DD-r²SCAN": 1.53, "HISS": 1.23, "r²SCAN": 0.81}, "barrier_on_the_curves_eV": {"HSE06": 0.01, "DD-r²SCAN": 0.03, "HISS": 0.0, "r²SCAN": 0.02}, "Marcus's_barrier_eV": {"HSE06": 0.01, "DD-r²SCAN": 0.02, "HISS": 0.0, "r²SCAN": 0.02}, "emitted_light_eV": {"DD-r²SCAN": 0.36, "HISS": 0.07}, "absorbed_light_that_frees_the_carrier_eV": {"HSE06": 2.16, "DD-r²SCAN": 2.76, "HISS": 2.49, "r²SCAN": 1.97}, "doubts_on_the_cross_section": "The coupling along the line is very weak, as it is where symmetry forbids it, so other vibrations, or a band just past the edge, may carry the capture. A point charge overstates the repulsion of so heavy or weakly screened a carrier.", "direct_multiphonon_cross_section_at_300_K_cm²": {"HSE06": 1e-21, "DD-r²SCAN": 6.4e-22, "HISS": 1.3e-21, "r²SCAN": 6.1e-22}, "its_range_among_the_hybrids_in_decades": 0.3, "in_HSE06": {"coupling_eV_per_u½Å": 0.003, "coupling_taken_at": "As_Si(-3)", "Sommerfeld_factor_at_300_K": 1.1e-05, "coefficient_at_300_K_cm³_per_s": 1.4e-14, "cross_section_cm²": {"150 K": 3.7e-23, "450 K": 4.6e-21}, "its_activation_energy_near_300_K_eV": 0.11}}, "hole_capture": {"reaction": "As_Si(-3) + h⁺ → As_Si(-2)", "centre": "attractive", "energy_released_eV": {"HSE06": 4.8, "DD-r²SCAN": 5.42, "HISS": 5.39, "r²SCAN": 4.18}, "barrier_rests_on_an_extended_curve_in": "HSE06, DD-r²SCAN, HISS and r²SCAN", "barrier_on_the_curves_eV": {"HSE06": "over 2.5", "DD-r²SCAN": "over 2.5", "HISS": "over 2.5", "r²SCAN": "over 2.5"}, "Marcus's_barrier_eV": {"HSE06": "over 2.5", "DD-r²SCAN": "over 2.5", "HISS": "over 2.5", "r²SCAN": 2.05}, "emitted_light_eV": {"HSE06": 3.6, "DD-r²SCAN": 4.19, "HISS": 4.13, "r²SCAN": 3.02}, "its_width_at_0_K_eV": {"HSE06": 0.57, "DD-r²SCAN": 0.58, "HISS": 0.59, "r²SCAN": 0.56}, "absorbed_light_that_frees_the_carrier_eV": {"DD-r²SCAN": 6.59, "HISS": 6.56}, "doubts_on_the_cross_section": "In HSE06 the capture releases over three times its relaxation energy, where one vibration gives far too little, and other routes usually take over. An attractive centre often captures much faster through its hydrogen-like states.", "direct_multiphonon_cross_section_at_300_K_cm²": {"HSE06": "under 1e-24", "DD-r²SCAN": "under 1e-24", "HISS": "under 1e-24", "r²SCAN": "under 1e-24"}, "in_HSE06": {"coupling_eV_per_u½Å": 0.071, "coupling_taken_at": "As_Si(-2)", "Sommerfeld_factor_at_300_K": 62.0}}, "agreement_between_methods": {"the_level_lies": {"in the gap's upper half": "HSE06, DD-r²SCAN, HISS and r²SCAN"}, "the_lower_barrier_on_the_curves_is": {"the electron's": "HSE06, DD-r²SCAN, HISS and r²SCAN"}, "the_electron's_capture_is": {"not inverted": "HSE06 and r²SCAN", "inverted": "DD-r²SCAN and HISS"}, "the_hole's_capture_is": {"inverted": "HSE06, DD-r²SCAN, HISS and r²SCAN"}, "range_of_λ_among_the_hybrids_as_percent_of_its_mean": 4}, "atoms_in_HSE06": {"orbital_that_takes_the_carrier": "By Löwdin's projections at x = 0.5 and one k-point, which can make like atoms differ, it has 62% on As1 (mostly p) and 9% on N4 (mostly p), and 2% on the half of the atoms that is furthest from the defect.", "bonds_and_near_distances_that_change_most_Å_from_-2_to_-3": ["Si1–As1 2.694 → 2.397", "Si1–N6 1.717 → 1.787", "N3–As1 1.876 → 1.924", "Si2–N3 1.703 → 1.672", "N1–As1 1.913 → 1.944", "Si1–N5 1.750 → 1.774"], "columns": "atom | place at x = 0, in Å from the defect's middle | move to x = 1, in Å | moments at x = 0 and 1, in μB | Bader charges likewise", "nearest_atoms": ["As1 | -0.79 0.35 -0.12 | -0.14 -0.05 -0.21 | 0.51 0.00 | 0.99 0.43", "N1 | 0.62 0.70 -1.37 | 0.03 0.00 -0.02 | 0.04 0.00 | -2.11 -2.13", "N2 | 2.26 -1.46 0.11 | 0.02 -0.01 0.00 | 0.00 0.00 | -2.30 -2.30", "N3 | -0.69 -1.51 0.09 | 0.04 -0.03 0.05 | 0.04 0.00 | -2.15 -2.15", "N4 | 0.82 0.73 1.69 | 0.16 0.03 0.07 | 0.12 0.00 | -2.22 -2.30", "Si1 | -1.47 -1.95 -1.35 | 0.01 0.14 0.02 | 0.05 0.00 | 3.18 3.13", "Si2 | -1.42 -1.92 1.58 | 0.01 0.02 0.02 | 0.02 0.00 | 3.19 3.18", "N5 | -3.08 -1.27 -1.35 | -0.09 -0.10 0.00 | 0.04 0.00 | -2.40 -2.40", "N6 | -1.65 -3.66 -1.37 | 0.01 0.07 -0.01 | 0.00 0.00 | -2.40 -2.39"]}, "curves_in_HSE06": {"columns": "x | Q in u½Å | the cell's energy in eV above its own minimum, of As_Si(-2) | of As_Si(-3). Brackets mark a point that the curve leaves out, as one charge's electrons are changing their state there or before it, and a dash one that wasn't obtained.", "points": ["-1.55 | -4.20 | 2.484 | –", "-1.12 | -3.02 | 1.381 | (3.605)", "-0.74 | -2.00 | 0.607 | 2.608", "-0.37 | -1.00 | 0.149 | 1.690", "0.00 | 0.00 | 0.000 | 0.926", "0.25 | 0.68 | 0.065 | 0.531", "0.50 | 1.35 | 0.253 | 0.241", "0.75 | 2.03 | 0.561 | 0.062", "1.00 | 2.71 | 0.986 | 0.000", "1.38 | 3.73 | 1.863 | 0.156", "1.73 | 4.70 | 2.960 | 0.624", "2.08 | 5.62 | (4.240) | 1.427", "2.41 | 6.53 | – | 2.630"]}, "host_crystal": {"primitive_cell_Å": ["0.0000 0.0000 -2.9061", "3.8027 -6.5865 0.0000", "-7.6055 0.0000 0.0000"], "supercell_matrix": [[0, 2, 1], [0, 1, -1], [-4, -1, 0]], "nearest_image_Å": 13.2, "means_over_directions_in_r²SCAN": {"optical_permittivity": 4.02, "static_permittivity": 7.75, "mean_longitudinal_optical_phonon_meV": 130}, "masses_of_one_band_and_valley_in_HSE06": {"electron": {"density_of_states": 0.71, "harmonic_mean": 0.47}, "hole": {"density_of_states": 1.0, "harmonic_mean": 0.96}}}, "notes_on_the_results": {"notes_with_values_in_HSE06_unless_they_name_another_method": ["In As_Si(-2), As has left its site.", "As_Si(-2) is never the lowest charge (a negative U), by at least 0.11 eV: -1 and -3 are equal at 4.91 eV from the valence band's edge.", "In As_Si(-3), As has left its site."]}, "run_times": ["HSE06 relaxation and search for lower electronic states in our DFT code, 3 runs (168 atoms): 16 to 21 s each on one H200.", "HSE06 in our DFT code: both charges' relaxations, the points of both curves, and the searches for lower electronic states (168 atoms): 124 s on one H200.", "HSE06 relaxation of the perfect supercell, and band edges in the primitive cell, in our DFT code (168 atoms): 27 s on one H200.", "HSE06 electron–phonon couplings with the band edges in our DFT code (168 atoms): 87 s on one H200.", "DD-r²SCAN in our DFT code: both charges' relaxations, the points of both curves, and the searches for lower electronic states (168 atoms): 173 s on one H200.", "DD-r²SCAN relaxation of the perfect supercell, and band edges in the primitive cell, in our DFT code (168 atoms): 17 s on one H200.", "HISS in our DFT code: both charges' relaxations, the points of both curves, and the searches for lower electronic states (168 atoms): 174 s on one H200.", "HISS relaxation of the perfect supercell, and band edges in the primitive cell, in our DFT code (168 atoms): 37 s on one H200.", "r²SCAN in our DFT code: both charges' relaxations, the points of both curves, and the searches for lower electronic states (168 atoms): 367 s on 32 vCPUs (AMD EPYC).", "r²SCAN relaxation of the perfect supercell, and band edges in the primitive cell, in our DFT code (168 atoms): 12 s on 32 vCPUs (AMD EPYC)."]}